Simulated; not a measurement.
{"subject": "A step of wet etching: the Si–N bond of Si(OH)₃–NHSiH₃, attacked in water by water, with 6 further water molecules", "context": "The cluster is a free molecule that stands for one site of silicon nitride, with no lattice to hold it. The etchant is met in rinses and every aqueous bath. Clusters and etchants are crossed systematically, so this needn't be a workable etch, and one step's rate isn't a film's etch rate.", "cluster_smiles": "O[Si:1](O)(O)[NH:2][SiH3]", "etchant_smiles": "[OH2:3]", "numbered_atoms": "1 is the centre, 2 leaves it, and 3 or an atom like it attacks. Protons on N, O, S and halogens are free to move, so the names are of the starting forms.", "total_charge": 0, "method": {"search": "A learned potential (OrbMol-v2), with a correction for the solvent that we fitted to DFT, searched at random for the complexes, intermediates and saddles, with protons passing directly or by way of the other molecules. It kept only paths on which the named etchant breaks the named bond, though a water may bind the centre too, and which leave the cluster's other bonds whole. So an attack by another of the molecules, on another bond or on a capping group may be faster. Most of that search ran on a quicker network that we taught to copy the potential, which then refined the lowest. All structures are closed shells, so no path by way of radicals, or of the solid's own electrons and holes, was searched.", "structures_and_vibrations": "B3LYP-D4 in PySCF, in a C-PCM continuum of water with SMD's radii (but at least 2 Å for metals), then converged the lowest candidates, followed each saddle downhill to both its ends by relaxations in short steps, and gave the vibrations, by differences of its forces. Its basis is def2-SVP on H to F, and def2-TZVP on heavier atoms without the main groups' f functions, with diffuse functions on N, chalcogens and halogens. Every structure, vibration and energy here is from DFT or beyond. ", "energies": "Final energies are single points by PySCF, in the def2-TZVPD basis with density fitting, in SMD's continuum of water at 25 °C, with SMD18's radii for Br and I and at least 2 Å for each metal. Elements past Kr have def2's scalar-relativistic core potentials, and there is no other relativity, no spin–orbit coupling and no counterpoise correction. The second continuum is C-PCM, with 1.2 times the van der Waals radii (1.32 Å for H, and at least 2.4 Å for metals) and no surface tensions. The values in a vacuum are on the same structures. There most ions with two or more negative charges don't bind their last electrons, which only the basis holds in. CCSD(T) is a composite estimate of its basis limit in a vacuum, with ωB97M-V's solvation energy added: Hartree–Fock in quadruple zeta, MP2's correlation extrapolated from triple and quadruple zeta (both by PySCF), and Psi4's DLPNO-CCSD(T) less its local MP2 in triple zeta, with its normal cut-offs, but for a tight one on pairs and looser ones on triples. The bases are jun-cc-pV(n+d)Z for H, B to F and Al to Cl, cc-pwCVnZ for the d block, and aug-cc-pwCVnZ less its highest diffuse shell for the heavier p block, with core potentials from Cu on. The d block's outer cores and the heavier p block's d shells are correlated, and other cores are frozen. On 14 small reactions of ours, the local approximation was 0.014 eV (0.6% of their mean size) from canonical CCSD(T) on average, and at most 0.04 eV (3%), and bound every complex a little too weakly.", "charges_and_bond_orders": "Charges, Wiberg's bond orders (both in intrinsic atomic orbitals) and frontier levels are ωB97M-V's in SMD. Atoms are numbered by their lines in that point's own structure, and angles are in degrees.", "free_energies": "A free energy adds to each method's energy the zero-point and thermal terms of a rigid rotor and harmonic oscillator, with Grimme's free-rotor entropy for soft modes, at 1 mol/L. Each state is the lowest arrangement that was found for it, with no symmetry number or entropy of conformers, so values are for one bond. Changes of conformer and of hydrogen bonds, the moves of protons away from an intermediate's centre or within the reactants' and products' complexes, and a metal's uptake of water are all taken to be fast.", "barriers_and_rates": "The barrier is the largest rise in free energy along the path, from the separate reactants, their complex, or any intermediate that is reached before that rise's top. B3LYP-D4, with estimated thermal terms, judges which minima off the path are so reached. But where such a minimum seemed deep enough to raise the barrier, and its way in lay within about 30 kJ/mol of that top, ωB97M-V at 25 °C settles it for all methods. Every method's barrier is along the path that is lowest by ωB97M-V, which needn't be its own lowest. Rates are Eyring's, with no tunnelling or recrossing. The continuum is that of pure water at 25 °C at every temperature, which is a rough stand-in for a hot or concentrated bath, and its own entropy is counted in the energy. Bringing molecules together costs a gas's entropy here, so a barrier from the separate reactants probably grows too fast with temperature, by roughly 15 kJ/mol in 100 K, and these rates give no reliable activation energy."}, "known_errors": "These calculations missed their check against measurements, in every method. On 31 measured rates of molecules in water, ωB97M-V's barriers are 13 kJ/mol (17%) off on average, which is over a hundredfold in rate. It orders 49 of 53 clearly different pairs of molecules' rates rightly, but its differences are about as far off as the measured ones are large. Against 19 etch rates of Si, Ge and their compounds, each taken as one site's barrier, it's 27 kJ/mol (30%) off, and orders only 16 of 21 clear pairs rightly, so it doesn't predict selectivities. Its 22 activation energies are 30 kJ/mol (51%) too low on average. No molecule tested an oxidation, fluoride's attack on Si, or any bond of Si or Ge but Si–O, and nothing tested HfO₂, ZrO₂, a low-k film or any III–V compound but AlN. For Si–N bonds, ωB97M-V's barriers are 38 kJ/mol (40%) too low on average against six etch rates of silicon nitride, and they wrongly make it faster than silica in dilute HF. In our own tests, three new searches in place of the one, with an earlier and less thorough way of following them up, moved 102 barriers by 4 kJ/mol (6%) on average, 13 of them by over 10, and by at most 26. Converging and vibrating the structures again in a triple-zeta basis on every atom moved 21 smaller cases' barriers by 1.2 kJ/mol (1.4%) on average, and by at most 4. The forces leave out the grid's response. Adding it, on a finer grid, moved 34 structures' free energies by 0.3 kJ/mol on average (0.4% of a typical barrier), and by at most 3.", "separate_reactants": {"about": "The zero of every level is the cluster alone at 1 mol/L, and the etchant together with its waters at 7.9 mol/L, which is pure water's 55.3 shared among such clusters, each in the continuum.", "cluster": {"centre": "Si2", "centre's_charge": 1.91, "centre's_neighbours": [{"atoms": "Si2–N5", "group": "NH(Si), which leaves", "length_ang": 1.702, "bond_order": 0.78, "charge": -1.22, "hydrogen_bonds_accepted": 0}, {"atoms": "Si2–O1", "group": "OH", "length_ang": 1.643, "bond_order": 0.74, "charge": -0.91, "hydrogen_bonds_accepted": 0, "angle_from_the_leaving_atom": 114}, {"atoms": "Si2–O3", "group": "OH", "length_ang": 1.643, "bond_order": 0.74, "charge": -0.91, "hydrogen_bonds_accepted": 0, "angle_from_the_leaving_atom": 103}, {"atoms": "Si2–O4", "group": "OH", "length_ang": 1.643, "bond_order": 0.74, "charge": -0.91, "hydrogen_bonds_accepted": 0, "angle_from_the_leaving_atom": 115}], "highest_filled_eV": -9.897, "lowest_empty_eV": 0.642}, "etchant_with_its_waters": {"molecules": "7 H₂O", "highest_filled_eV": -11.264}}, "mechanism": "associative: the centre takes a new group, and the bond breaks afterwards", "lowest_path_found": [{"point": "the reactants' complex", "molecules": "Si₂H₇NO₃ + 7 H₂O", "free_energy_at_25_C_kJ_per_mol": {"ωB97M-V": 10.6, "PBE0-D3(BJ)": 2.9, "r²SCAN-D4": 2.2, "LC-ωPBE-D3(BJ)": 11.6, "ωB97M-V in C-PCM": 7.8}, "energy_without_thermal_terms_by_ωB97M-V_kJ_per_mol": -51.3, "centre": "Si2", "centre's_charge": 1.89, "centre's_neighbours": [{"atoms": "Si2–N5", "group": "NH(Si), which leaves", "length_ang": 1.709, "bond_order": 0.78, "charge": -1.21, "hydrogen_bonds_accepted": 0}, {"atoms": "Si2–O1", "group": "OH", "length_ang": 1.643, "bond_order": 0.74, "charge": -0.92, "hydrogen_bonds_accepted": 1, "angle_from_the_leaving_atom": 110}, {"atoms": "Si2–O3", "group": "OH", "length_ang": 1.635, "bond_order": 0.77, "charge": -0.94, "hydrogen_bonds_accepted": 0, "angle_from_the_leaving_atom": 111}, {"atoms": "Si2–O4", "group": "OH", "length_ang": 1.647, "bond_order": 0.72, "charge": -0.91, "hydrogen_bonds_accepted": 1, "angle_from_the_leaving_atom": 108}]}, {"point": "saddle 1", "what": "Between the two ends of its descents, Si2–O10 forms.", "unstable_mode_per_cm": "152i", "that_mode_mostly_changes": ["Si2–O10"], "free_energy_at_25_C_kJ_per_mol": {"ωB97M-V": 68.2, "PBE0-D3(BJ)": 68.0, "r²SCAN-D4": 59.8, "LC-ωPBE-D3(BJ)": 67.4, "ωB97M-V in C-PCM": 73.8}, "energy_without_thermal_terms_by_ωB97M-V_kJ_per_mol": 4.8, "centre": "Si2", "centre's_charge": 1.83, "centre's_neighbours": [{"atoms": "Si2–N5", "group": "NH₂(Si), which leaves", "length_ang": 1.926, "bond_order": 0.45, "charge": -0.94, "hydrogen_bonds_accepted": 0}, {"atoms": "Si2–O1", "group": "O", "length_ang": 1.589, "bond_order": 0.92, "charge": -1.03, "hydrogen_bonds_accepted": 3, "angle_from_the_leaving_atom": 99}, {"atoms": "Si2–O3", "group": "OH", "length_ang": 1.635, "bond_order": 0.78, "charge": -0.93, "hydrogen_bonds_accepted": 0, "angle_from_the_leaving_atom": 93}, {"atoms": "Si2–O4", "group": "OH", "length_ang": 1.657, "bond_order": 0.71, "charge": -0.91, "hydrogen_bonds_accepted": 0, "angle_from_the_leaving_atom": 90}, {"atoms": "Si2–O10", "group": "OH₂", "length_ang": 2.299, "bond_order": 0.22, "charge": -0.76, "hydrogen_bonds_accepted": 0, "angle_from_the_leaving_atom": 171}]}, {"point": "intermediate 1", "what": "an adduct", "molecules": "Si₂H₉NO₄ + 6 H₂O", "free_energy_at_25_C_kJ_per_mol": {"ωB97M-V": 67.3, "PBE0-D3(BJ)": 65.1, "r²SCAN-D4": 56.1, "LC-ωPBE-D3(BJ)": 64.2, "ωB97M-V in C-PCM": 73.8}, "energy_without_thermal_terms_by_ωB97M-V_kJ_per_mol": -1.1, "centre": "Si2", "centre's_charge": 1.82, "centre's_neighbours": [{"atoms": "Si2–N5", "group": "NH₂(Si), which leaves", "length_ang": 1.984, "bond_order": 0.41, "charge": -0.93, "hydrogen_bonds_accepted": 0}, {"atoms": "Si2–O1", "group": "O", "length_ang": 1.603, "bond_order": 0.88, "charge": -1.03, "hydrogen_bonds_accepted": 3, "angle_from_the_leaving_atom": 95}, {"atoms": "Si2–O3", "group": "OH", "length_ang": 1.668, "bond_order": 0.71, "charge": -0.92, "hydrogen_bonds_accepted": 0, "angle_from_the_leaving_atom": 88}, {"atoms": "Si2–O4", "group": "OH", "length_ang": 1.653, "bond_order": 0.73, "charge": -0.93, "hydrogen_bonds_accepted": 0, "angle_from_the_leaving_atom": 87}, {"atoms": "Si2–O10", "group": "OH₂", "length_ang": 1.989, "bond_order": 0.36, "charge": -0.72, "hydrogen_bonds_accepted": 0, "angle_from_the_leaving_atom": 172}]}, {"point": "saddle 2", "what": "Between the two ends of its descents, Si2–N5 breaks.", "unstable_mode_per_cm": "187i", "that_mode_mostly_changes": ["Si2–N5"], "free_energy_at_25_C_kJ_per_mol": {"ωB97M-V": 71.1, "PBE0-D3(BJ)": 68.2, "r²SCAN-D4": 57.4, "LC-ωPBE-D3(BJ)": 70.9, "ωB97M-V in C-PCM": 78.4}, "energy_without_thermal_terms_by_ωB97M-V_kJ_per_mol": 6.7, "centre": "Si2", "centre's_charge": 1.84, "centre's_neighbours": [{"atoms": "Si2–N5", "group": "NH₂(Si), which leaves", "length_ang": 2.431, "bond_order": 0.2, "charge": -0.97, "hydrogen_bonds_accepted": 0}, {"atoms": "Si2–O1", "group": "OH", "length_ang": 1.657, "bond_order": 0.72, "charge": -0.91, "hydrogen_bonds_accepted": 0, "angle_from_the_leaving_atom": 79}, {"atoms": "Si2–O3", "group": "O", "length_ang": 1.591, "bond_order": 0.92, "charge": -1.04, "hydrogen_bonds_accepted": 3, "angle_from_the_leaving_atom": 87}, {"atoms": "Si2–O4", "group": "OH", "length_ang": 1.639, "bond_order": 0.76, "charge": -0.93, "hydrogen_bonds_accepted": 0, "angle_from_the_leaving_atom": 86}, {"atoms": "Si2–O11", "group": "OH₂", "length_ang": 1.831, "bond_order": 0.46, "charge": -0.72, "hydrogen_bonds_accepted": 0, "angle_from_the_leaving_atom": 171}]}, {"point": "the products' complex", "molecules": "SiH₄O₄ + SiH₅N + 6 H₂O", "free_energy_at_25_C_kJ_per_mol": {"ωB97M-V": -18.3, "PBE0-D3(BJ)": -24.9, "r²SCAN-D4": -30.2, "LC-ωPBE-D3(BJ)": -15.3, "ωB97M-V in C-PCM": -18.2}, "energy_without_thermal_terms_by_ωB97M-V_kJ_per_mol": -81.7, "centre": "Si2", "centre's_charge": 1.93, "centre's_neighbours": [{"atoms": "Si2–N5", "group": "NH₂(Si), which leaves", "length_ang": 3.731, "bond_order": 0, "charge": -1.0, "hydrogen_bonds_accepted": 1}, {"atoms": "Si2–O1", "group": "OH", "length_ang": 1.618, "bond_order": 0.8, "charge": -0.94, "hydrogen_bonds_accepted": 0}, {"atoms": "Si2–O3", "group": "OH", "length_ang": 1.645, "bond_order": 0.73, "charge": -0.91, "hydrogen_bonds_accepted": 1}, {"atoms": "Si2–O4", "group": "OH", "length_ang": 1.633, "bond_order": 0.75, "charge": -0.93, "hydrogen_bonds_accepted": 1}, {"atoms": "Si2–O12", "group": "OH", "length_ang": 1.65, "bond_order": 0.72, "charge": -0.9, "hydrogen_bonds_accepted": 1}]}], "barrier": {"at_25_C_kJ_per_mol": {"ωB97M-V": 71.1, "PBE0-D3(BJ)": 68.2, "r²SCAN-D4": 59.8, "LC-ωPBE-D3(BJ)": 70.9, "ωB97M-V in C-PCM": 78.4}, "range_over_the_methods_kJ_per_mol": 18.6, "that_range_as_percent_of_ωB97M-V's_barrier": 26, "by_ωB97M-V_it_runs": "from the separate reactants to saddle 2", "its_parts_by_ωB97M-V_kJ_per_mol": {"energy_in_a_vacuum": -12.2, "the_continuum": 18.9, "zero_point_energy": 11.5, "thermal_enthalpy": -4.3, "minus_T_times_entropy": 57.2}, "the_same_rise_by_the_structures'_B3LYP-D4_kJ_per_mol": 71.6}, "rates": [{"celsius": 25, "barrier_by_ωB97M-V_kJ_per_mol": 71.1, "log10_of_the_rate_per_second_in_pure_water": {"ωB97M-V": 0.3, "PBE0-D3(BJ)": 0.8, "r²SCAN-D4": 2.3, "LC-ωPBE-D3(BJ)": 0.4, "ωB97M-V in C-PCM": -0.9}}, {"celsius": 80, "barrier_by_ωB97M-V_kJ_per_mol": 82.1, "log10_of_the_rate_per_second_in_pure_water": {"ωB97M-V": 0.7, "PBE0-D3(BJ)": 1.2, "r²SCAN-D4": 2.5, "LC-ωPBE-D3(BJ)": 0.8, "ωB97M-V in C-PCM": -0.3}}, {"celsius": 160, "barrier_by_ωB97M-V_kJ_per_mol": 98.3, "log10_of_the_rate_per_second_in_pure_water": {"ωB97M-V": 1.1, "PBE0-D3(BJ)": 1.5, "r²SCAN-D4": 2.7, "LC-ωPBE-D3(BJ)": 1.1, "ωB97M-V in C-PCM": 0.2}}], "another_path": {"mechanism": "associative: the centre takes a new group, and the bond breaks afterwards", "points": ["the reactants' complex", "saddle 1", "intermediate 1", {"point": "saddle 3", "what": "Between the two ends of its descents, H14 moves from O13 to O1.", "unstable_mode_per_cm": "376i", "that_mode_mostly_changes": ["O13–H14", "O1–H14"], "free_energy_at_25_C_kJ_per_mol": {"ωB97M-V": 77.5, "PBE0-D3(BJ)": 66.6, "r²SCAN-D4": 56.0, "LC-ωPBE-D3(BJ)": 69.8, "ωB97M-V in C-PCM": 78.3}, "energy_without_thermal_terms_by_ωB97M-V_kJ_per_mol": 19.3, "centre": "Si2", "centre's_charge": 1.84, "centre's_neighbours": [{"atoms": "Si2–N5", "group": "NH₂(Si), which leaves", "length_ang": 1.979, "bond_order": 0.41, "charge": -0.93, "hydrogen_bonds_accepted": 0}, {"atoms": "Si2–O1", "group": "OH", "length_ang": 1.626, "bond_order": 0.8, "charge": -0.97, "hydrogen_bonds_accepted": 1, "angle_from_the_leaving_atom": 91}, {"atoms": "Si2–O3", "group": "OH", "length_ang": 1.664, "bond_order": 0.71, "charge": -0.91, "hydrogen_bonds_accepted": 0, "angle_from_the_leaving_atom": 87}, {"atoms": "Si2–O4", "group": "OH", "length_ang": 1.666, "bond_order": 0.7, "charge": -0.91, "hydrogen_bonds_accepted": 0, "angle_from_the_leaving_atom": 86}, {"atoms": "Si2–O10", "group": "OH₂", "length_ang": 1.882, "bond_order": 0.43, "charge": -0.73, "hydrogen_bonds_accepted": 0, "angle_from_the_leaving_atom": 174}], "other_changing_bonds": [{"atoms": "O1–H14", "length_ang": 1.127, "bond_order": 0.5}, {"atoms": "O13–H14", "length_ang": 1.312, "bond_order": 0.35}]}, {"point": "intermediate 2", "what": "an adduct", "molecules": "Si₂H₁₀NO₄⁺ + OH⁻ + 5 H₂O", "free_energy_at_25_C_kJ_per_mol": {"ωB97M-V": 76.7, "PBE0-D3(BJ)": 65.6, "r²SCAN-D4": 55.9, "LC-ωPBE-D3(BJ)": 68.5, "ωB97M-V in C-PCM": 76.9}, "energy_without_thermal_terms_by_ωB97M-V_kJ_per_mol": 16.0, "centre": "Si2", "centre's_charge": 1.85, "centre's_neighbours": [{"atoms": "Si2–N5", "group": "NH₂(Si), which leaves", "length_ang": 1.97, "bond_order": 0.42, "charge": -0.93, "hydrogen_bonds_accepted": 0}, {"atoms": "Si2–O1", "group": "OH", "length_ang": 1.636, "bond_order": 0.75, "charge": -0.94, "hydrogen_bonds_accepted": 1, "angle_from_the_leaving_atom": 89}, {"atoms": "Si2–O3", "group": "OH", "length_ang": 1.662, "bond_order": 0.72, "charge": -0.91, "hydrogen_bonds_accepted": 0, "angle_from_the_leaving_atom": 87}, {"atoms": "Si2–O4", "group": "OH", "length_ang": 1.662, "bond_order": 0.72, "charge": -0.91, "hydrogen_bonds_accepted": 0, "angle_from_the_leaving_atom": 87}, {"atoms": "Si2–O10", "group": "OH₂", "length_ang": 1.874, "bond_order": 0.44, "charge": -0.73, "hydrogen_bonds_accepted": 0, "angle_from_the_leaving_atom": 176}]}, {"point": "saddle 4", "what": "Between the two ends of its descents, H29 moves from O11 to O13 and H33 moves from O10 to O11.", "unstable_mode_per_cm": "817i", "that_mode_mostly_changes": ["O13–H29", "O11–H29", "O11–H33"], "free_energy_at_25_C_kJ_per_mol": {"ωB97M-V": 74.2, "PBE0-D3(BJ)": 61.1, "r²SCAN-D4": 49.5, "LC-ωPBE-D3(BJ)": 64.2, "ωB97M-V in C-PCM": 73.9}, "energy_without_thermal_terms_by_ωB97M-V_kJ_per_mol": 20.1, "note": "By ωB97M-V, with the thermal terms, it lies under a neighbouring minimum, and so is no barrier from that side.", "centre": "Si2", "centre's_charge": 1.85, "centre's_neighbours": [{"atoms": "Si2–N5", "group": "NH₂(Si), which leaves", "length_ang": 1.983, "bond_order": 0.41, "charge": -0.93, "hydrogen_bonds_accepted": 0}, {"atoms": "Si2–O1", "group": "OH", "length_ang": 1.655, "bond_order": 0.71, "charge": -0.91, "hydrogen_bonds_accepted": 1, "angle_from_the_leaving_atom": 87}, {"atoms": "Si2–O3", "group": "OH", "length_ang": 1.663, "bond_order": 0.72, "charge": -0.91, "hydrogen_bonds_accepted": 0, "angle_from_the_leaving_atom": 87}, {"atoms": "Si2–O4", "group": "OH", "length_ang": 1.664, "bond_order": 0.72, "charge": -0.91, "hydrogen_bonds_accepted": 0, "angle_from_the_leaving_atom": 86}, {"atoms": "Si2–O10", "group": "OH₂", "length_ang": 1.821, "bond_order": 0.49, "charge": -0.77, "hydrogen_bonds_accepted": 0, "angle_from_the_leaving_atom": 177}], "other_changing_bonds": [{"atoms": "O10–H33", "length_ang": 1.107, "bond_order": 0.53}, {"atoms": "O11–H29", "length_ang": 1.153, "bond_order": 0.49}, {"atoms": "O11–H33", "length_ang": 1.347, "bond_order": 0.31}, {"atoms": "O13–H29", "length_ang": 1.279, "bond_order": 0.38}]}, {"point": "intermediate 3", "what": "an adduct", "molecules": "Si₂H₉NO₄ + 6 H₂O", "free_energy_at_25_C_kJ_per_mol": {"ωB97M-V": 21.2, "PBE0-D3(BJ)": 22.3, "r²SCAN-D4": 17.3, "LC-ωPBE-D3(BJ)": 20.6, "ωB97M-V in C-PCM": 26.1}, "energy_without_thermal_terms_by_ωB97M-V_kJ_per_mol": -51.3, "centre": "Si2", "centre's_charge": 1.85, "centre's_neighbours": [{"atoms": "Si2–N5", "group": "NH₂(Si), which leaves", "length_ang": 2.041, "bond_order": 0.38, "charge": -0.93, "hydrogen_bonds_accepted": 0}, {"atoms": "Si2–O1", "group": "OH", "length_ang": 1.676, "bond_order": 0.67, "charge": -0.88, "hydrogen_bonds_accepted": 1, "angle_from_the_leaving_atom": 84}, {"atoms": "Si2–O3", "group": "OH", "length_ang": 1.686, "bond_order": 0.68, "charge": -0.89, "hydrogen_bonds_accepted": 1, "angle_from_the_leaving_atom": 84}, {"atoms": "Si2–O4", "group": "OH", "length_ang": 1.671, "bond_order": 0.71, "charge": -0.92, "hydrogen_bonds_accepted": 0, "angle_from_the_leaving_atom": 84}, {"atoms": "Si2–O10", "group": "OH", "length_ang": 1.723, "bond_order": 0.63, "charge": -0.91, "hydrogen_bonds_accepted": 1, "angle_from_the_leaving_atom": 178}]}, {"point": "saddle 5", "what": "Between the two ends of its descents, Si2–N5 breaks.", "unstable_mode_per_cm": "180i", "that_mode_mostly_changes": ["Si2–N5"], "free_energy_at_25_C_kJ_per_mol": {"ωB97M-V": 27.6, "PBE0-D3(BJ)": 28.3, "r²SCAN-D4": 22.3, "LC-ωPBE-D3(BJ)": 31.6, "ωB97M-V in C-PCM": 29.4}, "energy_without_thermal_terms_by_ωB97M-V_kJ_per_mol": -39.2, "centre": "Si2", "centre's_charge": 1.88, "centre's_neighbours": [{"atoms": "Si2–N5", "group": "NH₂(Si), which leaves", "length_ang": 2.377, "bond_order": 0.21, "charge": -0.96, "hydrogen_bonds_accepted": 0}, {"atoms": "Si2–O1", "group": "OH", "length_ang": 1.661, "bond_order": 0.72, "charge": -0.91, "hydrogen_bonds_accepted": 0, "angle_from_the_leaving_atom": 79}, {"atoms": "Si2–O3", "group": "OH", "length_ang": 1.639, "bond_order": 0.75, "charge": -0.94, "hydrogen_bonds_accepted": 0, "angle_from_the_leaving_atom": 81}, {"atoms": "Si2–O4", "group": "OH", "length_ang": 1.707, "bond_order": 0.64, "charge": -0.89, "hydrogen_bonds_accepted": 1, "angle_from_the_leaving_atom": 178}, {"atoms": "Si2–O12", "group": "OH", "length_ang": 1.655, "bond_order": 0.72, "charge": -0.9, "hydrogen_bonds_accepted": 1, "angle_from_the_leaving_atom": 80}]}, "the products' complex"], "barrier_at_25_C_kJ_per_mol": {"ωB97M-V": 77.5, "PBE0-D3(BJ)": 68.0, "r²SCAN-D4": 59.8, "LC-ωPBE-D3(BJ)": 69.8, "ωB97M-V in C-PCM": 78.3}}, "net_reaction": {"about": "That bond's reaction with the neutral reagent, between separate molecules in the continuum with no explicit water, each at 1 mol/L but for water, which is pure. Against eight measured equilibria, ωB97M-V's net reactions are 28 kJ/mol (109%) too favourable for the four in which HF replaces a borate's OH, and 6 (47%) off on average for the rest.", "smiles": "O + O[Si](O)(O)N[SiH3] >> N[SiH3] + O[Si](O)(O)O", "free_energy_at_25_C_kJ_per_mol": {"ωB97M-V": -37.4, "PBE0-D3(BJ)": -35.2, "r²SCAN-D4": -40.4, "LC-ωPBE-D3(BJ)": -33.6, "CCSD(T)": -36.3, "ωB97M-V in C-PCM": -41.5}, "energy_without_thermal_terms_by_ωB97M-V_kJ_per_mol": -22.4}, "other_saddles_or_held_points": {"about": "These are the structures' own B3LYP-D4 energies, with no thermal terms, above the reactants' complex. None is on the paths above.", "list": [{"between": ["intermediate 1", "an adduct"], "is_a_saddle": true, "energy_kJ_per_mol": 80.5, "changing_bonds_ang": ["O–H 1.25", "O–H 1.17"]}, {"between": ["the products' complex", "an adduct"], "is_a_saddle": true, "energy_kJ_per_mol": 81.7, "changing_bonds_ang": ["Si–N 2.30"]}, {"between": ["the reactants' complex", "intermediate 3"], "is_a_saddle": true, "energy_kJ_per_mol": 83.1, "changing_bonds_ang": ["Si–O 1.92", "O–H 1.19", "O–H 1.02", "O–H 1.24", "O–H 1.56"]}, {"between": ["the reactants' complex", "an adduct"], "is_a_saddle": true, "energy_kJ_per_mol": 84.0, "changing_bonds_ang": ["Si–O 1.88", "O–H 1.23", "O–H 1.19"]}, {"between": ["intermediate 3", "an adduct"], "is_a_saddle": true, "energy_kJ_per_mol": 85.3, "changing_bonds_ang": ["O–H 1.50", "O–H 1.17", "O–H 1.04", "O–H 1.26"]}]}, "starts_in_the_search": 9396, "series": ["Si–NHSiH₃, with NH₂ or OH on the centre, in which what changes is the number of OH groups on the centre", "Si–NHSiH₃, with OH or F on the centre, in which what changes is the number of F groups on the centre", "Si(OH)–NHSiH₃, with OH or NHSiH₃ on the centre, in which what changes is the number of NHSiH₃ groups on the centre", "Si(OH)₃ bound to N, in which what changes is the group that leaves", "Si(OH)₃ bound to SiH₃ through a bridge, in which what changes is the bridge", "Si(OH)₃–NHSiH₃ with each etchant"], "structures_ang": {"the separate cluster": ["O 0.000 -0.064 -2.437", "Si -0.489 0.270 -0.905", "O 0.130 1.678 -0.326", "O -2.114 0.338 -1.137", "N 0.019 -0.865 0.258", "Si 0.918 -0.615 1.723", "H 0.947 -0.204 -2.588", "H -0.049 2.507 -0.793", "H -2.675 0.465 -0.358", "H -0.240 -1.836 0.075", "H 2.266 -0.049 1.460", "H 1.068 -1.937 2.377", "H 0.219 0.311 2.650"], "the reactants' complex": ["O -0.587 -1.503 -0.462", "Si 1.013 -1.134 -0.518", "O 1.336 -0.192 -1.816", "O 1.472 -0.303 0.828", "N 1.930 -2.574 -0.573", "Si 3.393 -2.967 0.269", "O 0.711 2.375 0.840", "O -2.289 -0.559 -2.264", "O -1.954 -0.763 1.866", "O -1.926 1.965 1.286", "O 0.221 2.291 -1.917", "O 0.419 -1.128 3.152", "O -2.444 2.020 -1.383", "H -1.198 -1.151 -1.172", "H 0.913 0.701 -1.887", "H 1.156 -0.625 1.718", "H 1.558 -3.318 -1.165", "H 3.958 -4.194 -0.343", "H 4.378 -1.861 0.164", "H 3.175 -3.224 1.718", "H 0.642 2.521 -0.128", "H 1.053 1.454 0.904", "H -1.897 -0.533 -3.150", "H -2.407 0.388 -2.006", "H -1.544 -1.085 1.032", "H -2.012 0.211 1.733", "H -0.954 2.174 1.214", "H -2.299 2.622 1.892", "H -0.765 2.283 -1.859", "H 0.450 2.892 -2.641", "H 0.547 -0.489 3.869", "H -0.511 -0.986 2.834", "H -2.388 2.060 -0.393", "H -3.150 2.631 -1.644"], "saddle 1": ["O -0.771 0.165 -0.124", "Si 0.601 -0.269 -0.797", "O 1.751 0.837 -1.158", "O 1.047 -1.865 -0.840", "N 0.008 -0.391 -2.625", "Si -1.070 -1.793 -3.046", "O -2.827 0.793 -1.705", "O 3.308 2.231 0.579", "O -2.126 -1.607 1.261", "O 1.567 -0.377 1.286", "O 1.350 2.116 2.472", "O 0.121 -2.253 2.645", "O -1.069 2.309 1.354", "H -0.958 1.502 0.760", "H 2.307 1.285 -0.473", "H 1.510 -2.223 -0.071", "H -0.467 0.491 -2.852", "H -1.855 -2.163 -1.858", "H -1.941 -1.358 -4.157", "H -0.175 -2.883 -3.478", "H -3.546 0.187 -1.476", "H -2.086 0.557 -1.080", "H 3.452 3.119 0.219", "H 2.682 2.351 1.330", "H -2.398 -2.299 0.640", "H -1.628 -0.935 0.701", "H 1.065 -1.026 1.843", "H 0.836 -0.407 -3.235", "H 0.429 2.295 2.133", "H 1.326 2.235 3.433", "H -0.757 -2.091 2.209", "H -0.023 -2.069 3.585", "H 1.505 0.477 1.774", "H -1.171 3.060 0.751"], "intermediate 1": ["O -0.851 0.463 -0.136", "Si 0.637 0.420 -0.730", "O 1.432 1.839 -1.101", "O 1.407 -1.016 -1.011", "N 0.048 0.357 -2.623", "Si -0.633 -1.223 -3.166", "O 2.600 -2.626 0.869", "O -2.990 0.675 -1.673", "O -1.680 -1.508 1.364", "O 1.494 0.500 1.063", "O 0.872 2.778 2.263", "O 0.702 -1.591 2.568", "O -1.651 2.418 1.409", "H -1.359 1.674 0.790", "H 1.995 2.224 -0.416", "H 1.881 -1.506 -0.299", "H -0.633 1.110 -2.764", "H -1.612 -0.948 -4.241", "H 0.491 -2.015 -3.702", "H -1.286 -1.902 -2.035", "H 3.482 -2.345 1.157", "H 2.000 -2.380 1.609", "H -2.195 0.578 -1.070", "H -3.517 -0.122 -1.520", "H -1.842 -2.267 0.785", "H -1.379 -0.762 0.750", "H 1.229 -0.242 1.672", "H 0.850 0.604 -3.216", "H -0.097 2.763 2.030", "H 0.908 2.745 3.231", "H -0.231 -1.659 2.218", "H 0.637 -1.498 3.530", "H 1.290 1.346 1.566", "H -1.997 3.113 0.830"], "saddle 2": ["O -0.717 0.345 2.378", "Si 0.107 0.512 0.950", "O -0.212 -0.449 -0.278", "O 0.849 1.949 0.688", "N -1.962 1.673 0.421", "Si -3.277 0.557 0.080", "O -0.858 -2.918 0.400", "O 1.188 -2.759 2.169", "O -0.506 0.718 -2.644", "O 3.619 -0.264 -0.018", "O 1.622 -0.259 1.628", "O 1.850 -1.569 -1.561", "O 0.158 3.162 -1.657", "H -0.202 0.009 3.125", "H 1.064 -1.164 -1.092", "H 0.601 2.454 -0.126", "H -2.114 2.262 1.243", "H -4.605 1.208 0.239", "H -3.214 -0.590 1.011", "H -3.140 0.101 -1.320", "H -0.694 -1.969 0.114", "H -1.729 -2.908 0.825", "H 0.432 -2.954 1.552", "H 1.913 -3.335 1.883", "H -1.433 0.653 -2.918", "H -0.459 0.250 -1.757", "H 2.444 -0.190 1.029", "H 3.091 -0.721 -0.729", "H -1.762 2.302 -0.361", "H 1.515 -1.246 1.865", "H 3.843 0.608 -0.377", "H 1.747 -1.317 -2.491", "H 0.921 3.523 -2.132", "H -0.082 2.326 -2.138"], "the products' complex": ["O 1.456 1.568 1.693", "Si 1.497 0.469 0.506", "O 0.767 -0.899 1.055", "O 0.766 1.046 -0.836", "N -0.991 2.145 2.725", "Si -1.704 3.479 1.850", "O -1.192 -1.741 -2.385", "O 1.071 -0.284 -3.124", "O 2.984 -1.947 -1.924", "O -1.908 -0.608 1.740", "O 0.629 -2.902 -0.736", "O 3.061 0.156 0.082", "O -2.033 0.352 -0.880", "H 0.564 1.800 2.111", "H 0.718 -1.677 0.435", "H 0.909 0.582 -1.714", "H -1.453 1.238 2.591", "H -0.930 4.697 2.186", "H -3.136 3.721 2.174", "H -1.593 3.185 0.403", "H -1.895 -2.164 -2.900", "H -0.879 2.298 3.730", "H 1.806 -0.886 -2.861", "H 0.265 -0.841 -3.044", "H 3.199 -1.261 -1.261", "H 2.244 -2.442 -1.510", "H -2.325 -1.448 1.983", "H -0.955 -0.814 1.601", "H 0.391 -3.790 -0.428", "H -0.096 -2.615 -1.348", "H -1.140 0.753 -0.868", "H 3.666 -0.156 0.772", "H -1.623 -1.018 -1.854", "H -2.139 0.002 0.034"], "saddle 3": ["O -0.868 0.635 -0.285", "Si 0.530 0.364 -1.068", "O 1.332 1.632 -1.788", "O 1.056 -1.201 -1.289", "N -0.439 0.134 -2.779", "Si 0.448 -0.665 -4.134", "O -0.471 -3.158 1.082", "O -0.774 0.182 3.729", "O -2.421 -1.525 0.084", "O 1.624 0.513 0.456", "O 1.360 2.777 1.723", "O 1.062 -1.215 2.275", "O -1.067 1.906 1.787", "H -0.958 1.226 0.671", "H 2.083 2.009 -1.308", "H 1.735 -1.535 -0.687", "H -1.293 -0.396 -2.568", "H 1.867 -0.275 -4.072", "H 0.257 -2.121 -3.994", "H -0.159 -0.187 -5.398", "H -0.880 -3.752 1.729", "H -1.220 -2.627 0.708", "H -0.400 0.650 4.491", "H -0.941 0.895 3.031", "H -2.755 -1.794 -0.784", "H -1.883 -0.703 -0.087", "H 1.419 -0.183 1.186", "H -0.777 1.062 -3.059", "H 1.451 3.554 1.152", "H 0.362 2.594 1.789", "H 0.532 -1.943 1.864", "H 0.422 -0.740 2.866", "H 1.612 1.415 0.920", "H -1.849 2.474 1.756"], "intermediate 2": ["O -0.537 0.413 -0.508", "Si 0.929 0.139 -1.179", "O 1.801 1.406 -1.807", "O 1.450 -1.426 -1.383", "N 0.055 -0.019 -2.937", "Si -1.308 1.135 -3.213", "O -0.302 -3.397 0.837", "O -0.843 -0.062 3.444", "O -2.166 -1.723 -0.257", "O 1.871 0.255 0.437", "O 1.536 2.556 1.582", "O 1.117 -1.467 2.185", "O -0.885 1.725 1.561", "H -0.688 0.988 0.395", "H 2.477 1.802 -1.238", "H 2.056 -1.778 -0.717", "H 0.767 0.067 -3.672", "H -1.455 1.269 -4.682", "H -2.529 0.545 -2.638", "H -0.964 2.440 -2.623", "H -0.755 -4.008 1.437", "H -1.023 -2.856 0.425", "H -0.568 0.370 4.266", "H -0.918 0.682 2.757", "H -2.462 -1.970 -1.146", "H -1.603 -0.915 -0.389", "H 1.586 -0.443 1.139", "H -0.294 -0.981 -3.027", "H 0.534 2.352 1.652", "H 1.867 2.593 2.492", "H 0.628 -2.193 1.723", "H 0.423 -0.988 2.709", "H 1.836 1.157 0.907", "H -1.634 2.331 1.470"], "saddle 4": ["O -0.564 0.431 -0.523", "Si 0.937 0.152 -1.162", "O 1.780 1.413 -1.846", "O 1.442 -1.422 -1.356", "N 0.039 -0.050 -2.918", "Si -1.282 1.132 -3.263", "O -0.294 -3.388 0.828", "O -0.840 -0.084 3.511", "O -2.174 -1.756 -0.323", "O 1.835 0.327 0.412", "O 1.495 2.472 1.544", "O 1.130 -1.455 2.184", "O -0.822 1.788 1.672", "H -0.677 0.952 0.347", "H 2.443 1.840 -1.285", "H 2.045 -1.766 -0.682", "H 0.756 -0.027 -3.652", "H -1.387 1.237 -4.737", "H -2.533 0.589 -2.704", "H -0.924 2.442 -2.690", "H -0.749 -3.996 1.429", "H -1.016 -2.861 0.399", "H -0.571 0.305 4.355", "H -0.895 0.687 2.864", "H -2.427 -2.009 -1.224", "H -1.635 -0.934 -0.430", "H 1.588 -0.375 1.105", "H -0.343 -1.004 -2.960", "H 0.372 2.245 1.672", "H 1.899 2.474 2.425", "H 0.638 -2.176 1.720", "H 0.442 -0.992 2.726", "H 1.761 1.301 0.934", "H -1.470 2.505 1.626"], "intermediate 3": ["O -0.605 -0.390 -0.235", "Si 0.844 -0.292 -1.071", "O 1.516 1.243 -1.265", "O 1.294 -1.540 -2.088", "N -0.352 0.275 -2.625", "Si -1.883 -0.646 -2.813", "O -0.163 3.486 -0.917", "O 1.955 0.986 2.312", "O -0.779 -1.757 2.164", "O 1.891 -0.796 0.201", "O -0.687 0.893 3.050", "O 1.485 -3.100 1.519", "O -1.843 1.855 0.660", "H -2.803 1.823 0.531", "H 2.295 1.396 -0.709", "H 1.952 -2.132 -1.697", "H -0.569 1.271 -2.499", "H -2.914 0.002 -1.979", "H -2.276 -0.566 -4.241", "H -1.667 -2.055 -2.442", "H 0.490 2.773 -1.079", "H -0.838 3.041 -0.361", "H 1.007 1.037 2.601", "H 2.173 1.879 2.006", "H -1.553 -2.338 2.215", "H -0.607 -0.880 0.621", "H 1.724 -2.284 0.999", "H 0.214 0.237 -3.479", "H -1.166 1.323 2.307", "H -0.768 -0.066 2.853", "H 0.008 -2.353 2.067", "H 2.177 -3.189 2.191", "H 1.936 -0.170 0.963", "H -1.489 1.031 0.239"], "saddle 5": ["O 0.163 1.995 2.467", "Si 0.230 0.852 1.264", "O 0.341 -0.701 1.778", "O 1.833 1.082 0.725", "N -1.992 0.572 2.060", "Si -2.938 2.042 2.270", "O -0.064 -2.375 -2.003", "O 0.808 1.781 -2.317", "O 3.403 -0.848 -0.444", "O 1.959 -0.621 -2.818", "O 1.438 -2.685 0.243", "O -0.610 1.159 -0.129", "O -2.131 -0.761 -1.330", "H 1.006 2.453 2.608", "H 0.810 -1.368 1.220", "H 2.010 1.900 0.238", "H -2.400 -0.090 1.396", "H -2.615 2.612 3.596", "H -4.396 1.760 2.211", "H -2.612 3.005 1.196", "H -0.369 -3.115 -2.550", "H -1.864 0.059 2.936", "H 1.230 0.914 -2.565", "H 0.231 2.007 -3.061", "H 2.903 -0.123 0.003", "H 2.899 -1.645 -0.176", "H 1.240 -1.264 -2.622", "H 2.558 -0.695 -2.037", "H 1.387 -3.570 0.634", "H 0.868 -2.704 -0.567", "H -1.644 -0.052 -0.840", "H -0.065 1.415 -0.925", "H -0.875 -1.845 -1.777", "H -2.740 -1.146 -0.683"]}, "run_times": ["search by a learned potential (OrbMol-v2) plus a model of solvation (34 atoms): 809 s on 32 vCPUs (AMD EPYC).", "convergence of saddles, with the descents to their ends, by B3LYP-D4 in C-PCM water, in PySCF, 11 runs (34 atoms): 446 to 1,741 s each on 16 vCPUs (AMD EPYC, Intel Xeon).", "relaxation of the lowest candidates by B3LYP-D4 in C-PCM water, in PySCF, 6 runs (34 atoms): 100 to 789 s each on 16 vCPUs (AMD EPYC, Intel Xeon).", "vibrations by B3LYP-D4 in C-PCM water, in PySCF, 10 runs (34 atoms): 964 to 1,690 s each on 32 vCPUs (AMD EPYC, Intel Xeon).", "def2-TZVPD single points in PySCF, in four functionals in SMD water, and in ωB97M-V also in C-PCM and a vacuum, 15 runs (34 atoms): 702 to 1,106 s each on 8 vCPUs (AMD EPYC, Intel Xeon).", "search by a learned potential (OrbMol-v2) plus a model of solvation, 2 runs (13 to 21 atoms): 157 to 900 s each on 16 vCPUs (AMD EPYC).", "relaxation of the lowest candidates by B3LYP-D4 in C-PCM water, in PySCF, 5 runs (3 to 21 atoms): 17 to 242 s each on 4 vCPUs (AMD EPYC).", "vibrations by B3LYP-D4 in C-PCM water, in PySCF, 4 runs (3 to 13 atoms): 7 to 272 s each on 4 vCPUs (AMD EPYC).", "vibrations by B3LYP-D4 in C-PCM water, in PySCF (21 atoms): 243 s on 16 vCPUs (AMD EPYC).", "search by a learned potential (OrbMol-v2) plus a model of solvation, 3 runs (3 to 9 atoms): 10 to 208 s each on 4 vCPUs (AMD EPYC).", "def2-TZVPD single points in PySCF, in four functionals in SMD water, and in ωB97M-V also in C-PCM and a vacuum, 5 runs (3 to 21 atoms): 18 to 243 s each on 4 vCPUs (AMD EPYC, Intel Xeon)."]}